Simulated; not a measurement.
{"formula": "Sr2AgGaF8", "space_group": "C2/m", "property": "Bader charges", "method": {"name": "r²SCAN, with Bader's analysis of the density", "program": "our DFT code", "known_error": "In our tests on over 100 crystals, our DFT code's and VASP's mean charges of an element differed by 0.01 e in the median, and by about 0.3 e at most, in perchlorates, where our DFT code's match a calculation with all the electrons."}, "notes": ["A Bader charge is not an oxidation state: in a salt it's usually smaller, and in an alloy it also counts how the atoms share the space.", "Our own script averages the atoms' charges, and gives any maximum of the density on a bond between two like atoms of a non-metal or metalloid to those atoms.", "The remaining notes are on the crystal's structure and ground state.", "r²SCAN puts Cu's and Ag's filled d levels too high, so such a compound's gap is typically 1 to 2 eV too narrow, and can close."], "values": {"mean_charges_e": {"Ag": 0.73, "Sr": 1.74, "Ga": 2.19, "F": -0.8}, "mean_basin_volumes_Å3": {"Ag": 24.1, "Sr": 17.0, "Ga": 6.5, "F": 15.1}}, "structure": {"cell": {"a": 6.766, "b": 7.096, "c": 7.748, "beta": 94.69}, "sites": [["Ag", "2a", 0, 0, 0], ["Sr", "4i", 0.4431, 0, 0.7393], ["Ga", "2c", 0, 0, 0.5], ["F", "4i", 0.2694, 0, 0.4502], ["F", "4i", 0.3109, 0, 0.0188], ["F", "8j", 0.067, 0.1801, 0.6774]], "relaxed_in": "r²SCAN", "starting_structure": "a calculated one from the Alexandria database"}, "ground_state": {"method": "r²SCAN", "program": "our DFT code", "energy_above_hull_meV_per_atom": 59, "magnetic_order": "none"}, "run_times": {"this_property": ["Our DFT code, r²SCAN single point with Bader charges (12 atoms, 216 k-points): 19 s on 4 vCPUs (AMD EPYC)."]}}